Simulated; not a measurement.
{"formula": "SiS2", "space_group": "Ibam", "property": "effective masses", "method": {"name": "r²SCAN+rVV10 without spin–orbit coupling or phonons, as the bare bands' conductivity masses, averaged over each edge's carriers at 300 K", "program": "The DFT code and BoltzTraP2 26.3.1", "known_error": "In our tests against HSE06 with spin–orbit coupling, r²SCAN's mean masses were 8% off for the electrons of 12 semiconductors and 13% off for the holes of nine, which were mostly too light."}, "notes": ["A carrier's mass is the harmonic mean over directions.", "The distance to the next band is the least at one k-point, among the states within 0.1 eV of the edge.", "Coordinates of k are in the reciprocal axes of the conventional cell.", "The remaining notes are on the crystal's structure and ground state.", "The crystal lies 7 meV per atom above another structure of this formula, one from the Materials Project in space group P2_1/c, whose strongest bonds, judged by their lengths, form layers.", "A real form can lie above another if it is made at high pressure or temperature. DFT can also misrank two forms, as r²SCAN puts rutile above anatase, and hcp Co above bcc.", "The gap in r²SCAN+rVV10 is typically 20 to 30% too narrow, by our tests."], "structure": {"cell": {"a": 5.538, "b": 9.543, "c": 5.524}, "sites": [["Si", "4a", 0, 0, 0.25], ["S", "8j", 0.2109, 0.1184, 0]], "relaxed_in": "r²SCAN+rVV10", "starting_structure": "a measured one from the Crystallography Open Database"}, "values": {"electron_mass_mₑ": 0.91, "electron_masses_by_direction_mₑ": {"along a": 0.72, "along b": 0.87, "along c": 1.3}, "electron_density_of_states_mass_mₑ": 1.5, "effective_density_of_conduction_states_at_300_K_per_cm3": 4.5e+19, "conduction_bottom_at": "near k = (0, 1, 0.17)", "distance_to_the_next_conduction_band_eV": 0.97, "hole_mass_mₑ": 1.8, "hole_masses_by_direction_mₑ": {"along c": 1.2, "along a": 1.4, "along b": 7.9}, "hole_density_of_states_mass_mₑ": 3.1, "effective_density_of_valence_states_at_300_K_per_cm3": 1.4e+20, "valence_top_at": "near k = (0.55, 0, 0)", "distance_to_the_next_valence_band_eV": 0.81}, "ground_state": {"method": "r²SCAN+rVV10", "program": "dft", "energy_above_hull_meV_per_atom": 7, "magnetic_order": "none"}, "run_times": {"this_property": ["r²SCAN+rVV10 single point with band energies, 2 runs (6 atoms, 72 k-points): 8 s (bands at 1 k-point) and 11 s (bands at 77 k-points) on 4 vCPUs.", "r²SCAN+rVV10 single point with band energies, 4 runs (6 atoms, 72 k-points): from 5 s (bands at 287 k-points) to 9 s (bands at 320 k-points) on 16 vCPUs, summing to 26 s.", "BoltzTraP2, band interpolation and Boltzmann transport (6 atoms, 2 bands, 576 irreducible k-points): 6 s on 4 vCPUs (Intel Xeon).", "Together these used 8.6 vCPU-minutes."]}}